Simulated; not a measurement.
{"material": "amorphous SiO₂/largely crystalline HfO₂ with an oxide layer of 75% Zr and 25% Ge", "family": "dipole layers between amorphous silica and largely crystalline hafnia", "design": {"dopant": "Zr", "codopant": "Ge", "share": 25}, "added_cations_1e14_per_cm2": {"Ge": 1.81, "Zr": 5.44}, "method": "Learned potentials made this structure. NEP89 quenched the two films, and PET-MAD relaxed them, and then, with every mass set to 25 u, melted the middle of the stack at 5000 K, held it at 3200 K for 4.5 ps, cooled it to 1400 K in 9 ps and then to 100 K, and relaxed it. r²SCAN at 500 eV (PAW, Γ point, dipole correction) then relaxed it for up to 12 steps, towards 0.12 eV/Å. Atoms tagged 0 stayed where the potentials put them, and those tagged 2 moved as one body. The undoped stacks' and crystalline oxides' values were calculated beforehand in the DFT code, with the same PAW files. A threshold shift is the vacuum step of a blank, which is the same stack with a layer of HfO₂, less this stack's.", "check_against_measurements": "This method missed its check: for six elements, differences between mean shifts were 0.32 V off, where 0.25 was allowed and predicting no change gives 0.44. That supports a large change's direction, and not its size. The other quantities are unchecked. No measured shift was compared for Ge. No measured shift was compared for Zr.", "limits": "There is no silicon channel, gate metal or fixed charge, and the layer was put at the interface by hand. The potentials have no explicit long-range electrostatics. PET-MAD's energies favour large dipoles more than r²SCAN's do, so it probably exaggerates differences between layers. The slab's free faces can set its gap. The melt's height is fixed by an assumed volume for each oxide, which the added thickness mostly repeats.", "note": "This is one small glass. Its step scatters from glass to glass by 0.6 to 1.2 V, depending on the layer, so only the mean of many is a prediction. A state's shares are as the DFT code divides it among the atoms, and another division would give other shares.", "zero_of_the_shifts": "The blank only adds HfO₂ to HfO₂, which should shift nothing, yet its vacuum step lies 0.26 ± 0.05 V from that of the stack with no layer, for an unknown cause. So the zero of these shifts is unsure by about that much, and those from the blank were mostly more negative than the measured ones. This layer's mean shift is negative from the blank and positive from the stack with no layer, so the calculation doesn't show which way it moves a threshold.", "threshold_shift_of_all_cells_V": {"mean": -0.097, "standard_error": 0.07, "cells": 127, "mean_from_the_stack_with_no_layer": 0.168}, "r2SCAN": {"vacuum_step_hafnia_less_silica_eV": 0.057, "slab_gap_eV": 3.735, "highest_filled_state_shares": {"O": 0.95, "Si": 0.0, "Hf": 0.05, "Zr": 0.0, "Ge": 0.0}, "lowest_empty_state_shares": {"O": 0.45, "Si": 0.02, "Hf": 0.03, "Zr": 0.42, "Ge": 0.07}, "threshold_shift_V": -1.734, "largest_force_left_eV_per_angstrom": 0.072, "dopants": {"Ge": {"effective_coordination_number": 3.95, "oxygen_bond_angstrom": 1.751, "share_of_its_oxygens_on_Si": 0.38, "share_of_its_oxygens_on_Hf": 0.25}, "Zr": {"effective_coordination_number": 4.51, "oxygen_bond_angstrom": 2.039, "share_of_its_oxygens_on_Si": 0.05, "share_of_its_oxygens_on_Hf": 0.64}}, "Si_O_Si_bridges": 46, "oxygens_on_one_Si": 4, "O_O_bonds": 0}, "structure_from_the_learned_potentials": {"cell_angstrom": [10.5, 10.5, 29.0], "elements": "O O O O Si O O Si Si Si O O Si O O O O Si Si O O O O O Si Si O Si O O O O O Si Si Si O Si Si Si Si O O O O O O Si O O O O O O O O O O Si Si Si O O Si O O Si O O O Si O O O Hf O O Hf O O O Hf O O Hf O Hf Hf O O O O Hf Hf Hf O O O Hf Hf O O O O O O O Hf Hf Hf Hf O O Hf Hf O O O O Hf O O Hf Hf O Hf O Hf O O O Hf O O O O O O Hf O O O O O Zr O Zr O Ge Zr O O Zr O O Ge O O Zr O O O O O Zr O O O", "tags": "010010111110011101101110100110101000000001110010011010100001000001101110212112121222212221121112211222222211111112221111121121121212121222221211111111111111111111111111", "positions_angstrom": [[6.782, 2.084, 7.319], [9.431, 8.575, 10.38], [2.41, 1.189, 8.117], [6.141, 0.869, 5.08], [1.774, 5.054, 11.838], [6.708, 7.78, 6.348], [5.322, 7.452, 12.061], [10.448, 0.906, 11.331], [9.934, 4.958, 9.58], [6.461, 8.545, 11.617], [1.416, 0.922, 10.654], [4.824, 8.987, 5.201], [7.979, 6.825, 6.766], [4.859, 2.063, 11.852], [4.699, 6.107, 9.783], [0.762, 5.088, 10.57], [10.348, 5.186, 8.002], [2.425, 0.354, 9.525], [8.401, 7.564, 9.652], [9.706, 1.882, 7.722], [10.181, 10.116, 12.315], [5.857, 10.066, 11.735], [8.866, 6.084, 10.084], [5.014, 4.557, 7.517], [5.205, 0.774, 10.869], [10.426, 5.354, 6.386], [1.465, 5.712, 5.934], [8.842, 3.184, 11.605], [2.115, 9.316, 9.158], [2.702, 5.34, 8.212], [9.165, 3.583, 10.019], [10.083, 3.88, 5.83], [10.164, 2.309, 12.066], [9.359, 0.531, 8.556], [7.016, 2.098, 5.707], [4.957, 0.007, 5.808], [5.346, 5.989, 5.258], [6.513, 0.741, 8.177], [1.21, 9.049, 7.84], [5.143, 7.518, 5.868], [9.977, 2.309, 6.176], [6.914, 8.044, 10.132], [7.725, 0.307, 14.394], [8.749, 4.646, 12.328], [9.336, 6.486, 5.891], [7.905, 10.429, 8.195], [3.844, 0.289, 10.236], [2.366, 6.455, 7.085], [0.948, 1.643, 5.841], [10.169, 8.525, 15.533], [6.166, 1.205, 9.672], [7.331, 5.355, 6.955], [0.901, 5.216, 13.24], [8.602, 1.874, 5.367], [4.045, 3.579, 9.794], [1.222, 7.476, 7.63], [6.362, 3.542, 5.306], [3.753, 7.246, 6.731], [2.174, 0.802, 6.521], [4.503, 6.21, 11.403], [5.979, 4.816, 6.236], [10.334, 9.829, 8.115], [5.356, 10.391, 7.406], [4.13, 4.898, 8.833], [1.809, 9.721, 6.492], [2.896, 6.248, 11.726], [4.143, 3.474, 11.42], [3.577, 0.885, 5.7], [9.374, 0.814, 10.128], [5.006, 4.747, 11.981], [9.405, 8.728, 11.994], [8.545, 7.534, 8.086], [7.689, 5.598, 22.094], [9.407, 7.008, 20.315], [2.437, 6.717, 22.39], [2.51, 6.901, 20.219], [9.315, 4.218, 19.995], [9.439, 1.465, 22.392], [9.42, 9.499, 19.937], [7.687, 8.124, 21.902], [6.89, 8.281, 15.419], [4.187, 4.133, 23.49], [4.179, 2.877, 21.907], [5.938, 8.089, 23.853], [2.437, 1.468, 22.392], [7.77, 6.86, 18.333], [5.94, 6.716, 22.385], [4.187, 9.382, 23.488], [2.44, 5.283, 23.92], [9.73, 4.829, 16.883], [1.931, 3.486, 16.458], [0.684, 8.123, 21.904], [7.725, 8.305, 19.745], [0.841, 1.762, 16.21], [4.279, 2.948, 19.69], [5.941, 5.281, 23.914], [0.686, 2.874, 21.909], [5.844, 9.453, 19.65], [6.017, 0.518, 18.392], [5.939, 1.466, 22.39], [9.438, 2.838, 23.862], [2.435, 8.09, 23.86], [5.938, 0.03, 23.917], [2.439, 0.032, 23.918], [4.187, 0.351, 22.098], [7.687, 2.874, 21.906], [7.512, 4.336, 18.041], [9.524, 5.74, 18.7], [7.659, 3.039, 19.786], [0.608, 3.056, 19.828], [4.008, 8.438, 19.811], [6.049, 5.781, 16.344], [7.843, 9.641, 17.827], [0.688, 9.379, 23.489], [7.688, 9.378, 23.487], [9.439, 0.028, 23.918], [5.985, 4.171, 20.056], [0.34, 2.026, 18.143], [5.99, 6.943, 20.267], [9.444, 0.47, 18.491], [3.975, 4.727, 18.632], [7.689, 0.349, 22.1], [2.462, 6.076, 18.274], [5.954, 5.649, 18.65], [9.437, 8.087, 23.856], [0.848, 8.571, 19.737], [1.072, 4.806, 18.977], [7.69, 4.132, 23.487], [5.955, 1.64, 20.246], [9.437, 5.281, 23.916], [4.557, 1.805, 18.108], [0.689, 4.13, 23.493], [2.436, 2.254, 20.193], [5.937, 2.841, 23.858], [5.055, 9.882, 16.882], [0.689, 0.347, 22.099], [0.69, 5.596, 22.1], [2.437, 2.841, 23.864], [9.44, 6.715, 22.387], [4.179, 8.126, 21.904], [9.441, 1.699, 20.251], [4.187, 5.6, 22.099], [7.686, 1.657, 18.293], [0.575, 9.764, 18.028], [5.239, 7.728, 16.164], [10.141, 7.44, 12.633], [6.601, 1.702, 13.817], [4.781, 0.92, 14.498], [9.684, 5.84, 13.134], [7.749, 4.712, 16.011], [0.428, 7.176, 18.194], [2.504, 9.609, 20.27], [8.468, 9.527, 15.772], [7.538, 2.373, 12.08], [7.054, 3.183, 15.03], [3.93, 10.354, 15.557], [9.106, 5.766, 14.738], [2.616, 8.255, 18.169], [1.387, 8.518, 16.541], [2.621, 3.657, 11.976], [10.483, 2.956, 14.921], [2.215, 0.211, 15.878], [7.839, 8.594, 12.486], [9.599, 0.659, 16.388], [0.748, 4.704, 15.545], [4.711, 7.21, 18.069], [1.95, 6.397, 16.266], [3.576, 8.6, 15.23]]}, "structure_after_r2SCAN": {"cell_angstrom": [10.5, 10.5, 29.0], "elements": "O O O O Si O O Si Si Si O O Si O O O O Si Si O O O O O Si Si O Si O O O O O Si Si Si O Si Si Si Si O O O O O O Si O O O O O O O O O O Si Si Si O O Si O O Si O O O Si O O O Hf O O Hf O O O Hf O O Hf O Hf Hf O O O O Hf Hf Hf O O O Hf Hf O O O O O O O Hf Hf Hf Hf O O Hf Hf O O O O Hf O O Hf Hf O Hf O Hf O O O Hf O O O O O O Hf O O O O O Zr O Zr O Ge Zr O O Zr O O Ge O O Zr O O O O O Zr O O O", "tags": "010010111110011101101110100110101000000001110010011010100001000001101110212112121222212221121112211222222211111112221111121121121212121222221211111111111111111111111111", "positions_angstrom": [[6.782, 2.084, 7.319], [9.48, 8.61, 10.383], [2.41, 1.189, 8.117], [6.141, 0.869, 5.08], [1.903, 5.147, 11.82], [6.708, 7.78, 6.348], [5.441, 7.432, 12.038], [10.5, 0.953, 11.32], [10.004, 5.018, 9.614], [6.52, 8.578, 11.601], [1.463, 0.939, 10.641], [4.824, 8.987, 5.201], [7.979, 6.825, 6.766], [4.857, 2.069, 11.814], [4.786, 6.109, 9.72], [0.847, 5.179, 10.579], [10.348, 5.186, 8.002], [2.459, 0.348, 9.523], [8.451, 7.599, 9.657], [9.706, 1.882, 7.722], [10.222, 10.176, 12.299], [5.856, 10.051, 11.714], [8.918, 6.127, 10.101], [5.014, 4.557, 7.517], [5.222, 0.782, 10.884], [10.426, 5.354, 6.386], [1.465, 5.712, 5.934], [9.012, 3.312, 11.714], [2.126, 9.315, 9.145], [2.702, 5.34, 8.212], [9.254, 3.656, 10.11], [10.083, 3.88, 5.83], [10.293, 2.352, 12.092], [9.359, 0.531, 8.556], [7.016, 2.098, 5.707], [4.957, 0.007, 5.808], [5.346, 5.989, 5.258], [6.513, 0.741, 8.177], [1.21, 9.049, 7.84], [5.143, 7.518, 5.868], [9.977, 2.309, 6.176], [6.968, 8.091, 10.112], [8.446, 0.574, 14.667], [9.04, 4.753, 12.475], [9.336, 6.486, 5.891], [7.905, 10.429, 8.195], [3.887, 0.271, 10.198], [2.366, 6.455, 7.085], [0.948, 1.643, 5.841], [10.935, 8.837, 15.84], [6.192, 1.203, 9.677], [7.331, 5.355, 6.955], [1.186, 5.417, 13.274], [8.602, 1.874, 5.367], [4.05, 3.588, 9.779], [1.222, 7.476, 7.63], [6.362, 3.542, 5.306], [3.753, 7.246, 6.731], [2.174, 0.802, 6.521], [4.629, 6.217, 11.346], [5.979, 4.816, 6.236], [10.334, 9.829, 8.115], [5.356, 10.391, 7.406], [4.13, 4.898, 8.833], [1.809, 9.721, 6.492], [3.027, 6.316, 11.634], [4.2, 3.485, 11.408], [3.577, 0.885, 5.7], [9.411, 0.866, 10.121], [5.1, 4.752, 11.923], [9.454, 8.784, 12.001], [8.545, 7.534, 8.086], [8.512, 5.992, 22.397], [10.235, 7.399, 20.603], [3.26, 7.111, 22.694], [3.32, 7.282, 20.502], [10.128, 4.6, 20.28], [10.262, 1.859, 22.695], [10.214, 9.894, 20.253], [8.51, 8.518, 22.205], [7.696, 8.603, 15.776], [5.01, 4.527, 23.794], [5.002, 3.27, 22.21], [6.76, 8.483, 24.156], [3.26, 1.862, 22.695], [8.568, 7.224, 18.646], [6.762, 7.109, 22.688], [5.009, 9.776, 23.791], [3.263, 5.677, 24.223], [10.464, 5.298, 17.117], [2.653, 3.907, 16.648], [1.507, 8.517, 22.207], [8.524, 8.684, 20.05], [1.598, 2.154, 16.477], [5.093, 3.332, 19.998], [6.763, 5.675, 24.217], [1.508, 3.268, 22.212], [6.638, 9.832, 19.936], [6.83, 0.907, 18.7], [6.761, 1.86, 22.693], [10.261, 3.232, 24.165], [3.258, 8.484, 24.163], [6.76, 0.424, 24.22], [3.261, 0.426, 24.221], [5.01, 0.745, 22.401], [8.51, 3.268, 22.209], [8.287, 4.684, 18.375], [10.342, 6.129, 19.0], [8.473, 3.414, 20.099], [1.42, 3.43, 20.122], [4.8, 8.824, 20.114], [6.775, 6.109, 16.669], [8.65, 10.009, 18.144], [1.51, 9.773, 23.792], [8.511, 9.772, 23.79], [10.261, 0.422, 24.222], [6.795, 4.555, 20.396], [1.139, 2.418, 18.409], [6.82, 7.331, 20.578], [10.255, 0.845, 18.794], [4.778, 5.105, 18.949], [8.511, 0.743, 22.403], [3.258, 6.445, 18.558], [6.752, 6.022, 18.995], [10.26, 8.481, 24.16], [1.636, 8.947, 20.054], [1.871, 5.172, 19.244], [8.512, 4.526, 23.79], [6.774, 2.019, 20.542], [10.259, 5.675, 24.219], [5.393, 2.216, 18.401], [1.511, 4.524, 23.796], [3.251, 2.648, 20.483], [6.759, 3.235, 24.161], [5.863, 10.295, 17.15], [1.511, 0.741, 22.402], [1.512, 5.99, 22.403], [3.259, 3.234, 24.167], [10.262, 7.109, 22.69], [5.002, 8.52, 22.207], [10.27, 2.085, 20.541], [5.009, 5.994, 22.402], [8.501, 2.031, 18.591], [1.365, 10.13, 18.331], [6.028, 8.072, 16.492], [10.227, 7.547, 12.662], [7.26, 1.963, 14.188], [5.444, 1.223, 14.722], [9.969, 5.95, 13.287], [8.426, 4.997, 16.356], [1.247, 7.557, 18.509], [3.296, 9.994, 20.538], [9.266, 9.87, 16.096], [7.704, 2.548, 12.254], [7.739, 3.457, 15.36], [4.672, 10.686, 15.873], [9.565, 5.993, 14.927], [3.434, 8.619, 18.425], [2.166, 8.872, 16.852], [2.694, 3.726, 11.973], [11.176, 3.332, 15.195], [2.971, 0.572, 16.184], [7.886, 8.668, 12.478], [10.384, 1.017, 16.667], [1.428, 5.103, 15.763], [5.531, 7.595, 18.399], [2.685, 6.747, 16.548], [4.357, 8.939, 15.551]]}, "run_times": ["melt and quench of 2 cells with the learned potential PET-MAD, 64 runs (168 atoms): 2,061 to 4,903 s each on 4 vCPUs (AMD EPYC, Intel Xeon).", "r²SCAN relaxation, 128 runs (168 atoms): 101 to 600 s each on 16 vCPUs (AMD EPYC, Intel Xeon).", "HSE06 single point, 4 runs (168 atoms): 434 to 776 s each on 16 vCPUs (AMD EPYC, Intel Xeon)."]}